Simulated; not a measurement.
{"formula": "La2MgAg3", "space_group": "P-3m1", "property": "relaxed structure and formation energy", "method": {"name": "r²SCAN", "program": "dft", "known_error": "On alloys and other crystals with few anions or none in our tests, it missed measured formation enthalpies by 0.05 eV per atom and volumes by 1.5% on average. Its competing phases and elements may have used any of our builds. Put on one zero, their energies agreed within 0.13 meV per atom in nine of ten, but about one magnetic run in fifty ended in another state."}, "notes": ["A learned potential took the relaxation's first steps, and DFT finished it. No distortion of lower symmetry was looked for, except any that an order of spins or orbitals brings, so the crystal may be unstable against one.", "The hull is built from a list of measured and predicted phases of these elements, in the same method. Most of those were relaxed by a learned potential and then loosely by DFT, which in a few left the potential's cell as it was.", "In our tests the cohesive energies of 22 transition metals missed by 0.4 eV per atom on average, and a compound carries its elements' errors in proportion.", "The states at the Fermi level are averaged over about 0.1 eV.", "A label such as La1 counts that element's sites, in the structure's order.", "The formation energy is relative to double hcp La, hcp Mg and fcc Ag.", "Our list of phases has no other structure of this formula, so none was compared."], "values": {"formation_energy_eV_per_atom": -0.242, "energy_above_hull_meV_per_atom": 42, "cohesive_energy_eV_per_atom": 3.27, "band_gap_eV": 0.0, "states_at_fermi_level_per_eV_per_atom": 0.76, "unenhanced_sommerfeld_coefficient_mJ_per_K2_per_mol_of_atoms": 1.8, "density_g_per_cm3": 6.91, "volume_Å3_per_atom": 25.06, "magnetic_order": "none", "dimensions_of_bonding": 3, "is_polar": false, "nearest_neighbours_Å": {"Mg–Ag": 2.92, "La–Ag": 3.13}, "neighbours": {"La1": "8 Ag (2 at 3.20 and 6 at 3.30 Å) and 6 La at 3.80 Å", "La2": "8 Ag (2 at 3.13 and 6 at 3.15 Å) and 6 Mg at 3.65 Å", "La3": "8 Ag (4 at 3.15, 3 at 3.17 and 1 at 3.63 Å), 3 Mg at 3.62 Å and 3 La at 3.80 Å", "Mg": "8 Ag at 2.92 to 3.24 Å and 6 La (3 at 3.62 and 3 at 3.65 Å)", "Ag1": "5 La (1 at 3.13, 3 at 3.15 and 1 at 3.20 Å), 3 Mg at 3.21 Å and 3 Ag at 3.55 Å", "Ag2": "4 Mg (1 at 2.92 and 3 at 3.24 Å), 4 La at 3.15 Å and 3 Ag at 3.50 Å", "Ag3": "1 Mg at 2.96 Å, 7 La (3 at 3.17, 3 at 3.30 and 1 at 3.63 Å) and 3 Ag at 3.55 Å"}, "lowest_mixture_of_other_formulas": [{"formula": "LaAg2", "space_group": "Imma", "share_of_atoms": 0.5, "formation_energy_eV_per_atom": -0.3, "structure_is_from": "the Materials Project"}, {"formula": "LaMgAg", "space_group": "P-62m", "share_of_atoms": 0.5, "formation_energy_eV_per_atom": -0.268, "structure_is_from": "the Materials Project"}], "energy_above_that_mixture_meV_per_atom": 42}, "structure": {"cell": {"a": 5.236, "c": 12.664}, "sites": [["La", "1a", 0, 0, 0], ["La", "1b", 0, 0, 0.5], ["La", "2d", "1/3", "2/3", 0.1814], ["Mg", "2d", "1/3", "2/3", 0.6611], ["Ag", "2c", 0, 0, 0.2526], ["Ag", "2d", "1/3", "2/3", 0.4304], ["Ag", "2d", "1/3", "2/3", 0.8948]], "relaxed_in": "r²SCAN", "before_relaxation": {"source": "a calculated one from the Alexandria database", "space_group": "P-3m1", "cell": {"a": 5.261, "c": 12.677}, "sites": [["La", "1a", 0, 0, 0], ["La", "1b", 0, 0, 0.5], ["La", "2d", "1/3", "2/3", 0.1812], ["Mg", "2d", "1/3", "2/3", 0.6629], ["Ag", "2c", 0, 0, 0.2532], ["Ag", "2d", "1/3", "2/3", 0.4292], ["Ag", "2d", "1/3", "2/3", 0.9026]]}}, "notes_on_the_results": {"notes": ["No lower state came from starting with parallel or opposed spins."]}, "run_times": {"relaxation_and_ground_state": ["The learned potential PET-MAD, first guess at the structure, which DFT may not use (12 atoms): 10 s on 4 vCPUs (Intel Xeon).", "r²SCAN single point, 8 runs (12 atoms): from 9 s (144 k-points, light settings) to 26 s (144 k-points, spin-polarised, light settings) on 4 vCPUs (AMD EPYC), summing to 2.6 min.", "r²SCAN single point, 3 runs: from 13 s (12 atoms, 400 k-points) to 27 s (24 atoms, 72 k-points, spin-polarised, light settings) on 16 vCPUs (AMD EPYC), summing to 63 s.", "r²SCAN relaxation (12 atoms, 144 k-points, 6 steps): 11 s on 16 vCPUs (AMD EPYC).", "r²SCAN single point with band energies (12 atoms, 243 k-points, bands at 110 k-points): 15 s on 16 vCPUs (AMD EPYC).", "Together these used 35 vCPU-minutes."]}}